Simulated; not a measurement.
{"formula": "Sr2ZnIrO6", "space_group": "I4/m", "property": "infrared spectrum", "method": {"name": "r²SCAN, from the harmonic vibrations at Γ and the Born charges, with those charges from Berry phases, and with the electronic permittivity in HSE06", "program": "dft", "known_error": "In our tests of r²SCAN on 200 measured infrared and Raman lines of 41 crystals, half of the frequencies were within 1.6% and nine in ten within 7%, soft ones worst, but no intensity was compared with a measurement; none of those tests was on a magnet."}, "notes": ["In our tests HSE06's electronic permittivity was 5% below the measured one in MnO, and 7 to 25% below PBEsol+U's in four oxides.", "By symmetry, the optical modes are 3Ag + 3Bg + 3Eg, seen in Raman spectra alone; 4Au + 5Eu, seen in infrared spectra alone; and Bu, seen in neither.", "Only a few kinds of bond are examined in naming a mode's motion, so it may also stretch others.", "The lines are at their harmonic, transverse frequencies. Stability away from Γ wasn't calculated. Intensities are areas, averaged over directions and for a mole of the formula as it's written. A relative one has the largest as 100, and is null where symmetry forbids the line. Brackets give the direction of the field that is absorbed. Only the main shares of the kinetic energy are given.", "The values leave out spin–orbit coupling.", "The remaining notes are on the crystal's structure and ground state.", "The magnetic orders were compared without spin–orbit coupling, which is strong on Ir, and can change which is lowest.", "r²SCAN can choose the wrong magnetic order, or give one to a crystal that really has none."], "caution": "The crystal's structure or ground state is in some doubt; see the notes after the results.", "values": {"infrared_active_lines": 9, "strongest_line_cm-1": 619, "its_intensity_km_per_mol": 3369, "total_intensity_km_per_mol": 10150, "highest_polar_longitudinal_frequency_cm-1": 742, "lines": [{"frequency_cm-1": 39, "symmetry": "Eg", "relative_intensity": null, "raman_active": true, "kinetic_energy": "O 92%"}, {"frequency_cm-1": 129, "symmetry": "Eu (⊥ c)", "relative_intensity": 14, "raman_active": false, "kinetic_energy": "Sr 66%, Ir 21%"}, {"frequency_cm-1": 141, "symmetry": "Eg", "relative_intensity": null, "raman_active": true, "kinetic_energy": "Sr 92%"}, {"frequency_cm-1": 146, "symmetry": "Bg", "relative_intensity": null, "raman_active": true, "kinetic_energy": "Sr 100%"}, {"frequency_cm-1": 153, "symmetry": "Au (∥ c)", "relative_intensity": 1, "raman_active": false, "kinetic_energy": "Sr 64%, Ir 18%, Zn 16%"}, {"frequency_cm-1": 174, "symmetry": "Au (∥ c)", "relative_intensity": 23, "raman_active": false, "kinetic_energy": "Zn 69%, O 17%"}, {"frequency_cm-1": 183, "symmetry": "Eu (⊥ c)", "relative_intensity": 36, "raman_active": false, "kinetic_energy": "Zn 74%, O 21%"}, {"frequency_cm-1": 196, "symmetry": "Ag", "relative_intensity": null, "raman_active": true, "kinetic_energy": "O 100%"}, {"frequency_cm-1": 262, "symmetry": "Eu (⊥ c)", "relative_intensity": 0, "raman_active": false, "kinetic_energy": "O 91%"}, {"frequency_cm-1": 288, "symmetry": "Bu", "relative_intensity": null, "raman_active": false, "kinetic_energy": "O 100%"}, {"frequency_cm-1": 326, "symmetry": "Eu (⊥ c)", "relative_intensity": 48, "raman_active": false, "kinetic_energy": "O 66%, Ir 29%"}, {"frequency_cm-1": 331, "symmetry": "Au (∥ c)", "relative_intensity": 31, "raman_active": false, "kinetic_energy": "O 68%, Ir 28%"}, {"frequency_cm-1": 384, "symmetry": "Eg", "relative_intensity": null, "raman_active": true, "kinetic_energy": "O 100%"}, {"frequency_cm-1": 398, "symmetry": "Bg", "relative_intensity": null, "raman_active": true, "kinetic_energy": "O 100%"}, {"frequency_cm-1": 546, "symmetry": "Ag", "relative_intensity": null, "raman_active": true, "kinetic_energy": "O 100%", "motion": "stretches Ir–O and Zn–O"}, {"frequency_cm-1": 546, "symmetry": "Bg", "relative_intensity": null, "raman_active": true, "kinetic_energy": "O 100%", "motion": "stretches Ir–O and Zn–O"}, {"frequency_cm-1": 613, "symmetry": "Au (∥ c)", "relative_intensity": 47, "raman_active": false, "kinetic_energy": "O 94%", "motion": "stretches Ir–O and Zn–O"}, {"frequency_cm-1": 619, "symmetry": "Eu (⊥ c)", "relative_intensity": 100, "raman_active": false, "kinetic_energy": "O 94%", "motion": "stretches Ir–O and Zn–O"}, {"frequency_cm-1": 762, "symmetry": "Ag", "relative_intensity": null, "raman_active": true, "kinetic_energy": "O 100%", "motion": "stretches Ir–O and Zn–O"}]}, "structure": {"cell": {"a": 5.543, "c": 8.038}, "sites": [["Sr", "4d", 0, 0.5, 0.25], ["Zn", "2a", 0, 0, 0], ["Ir", "2b", 0, 0, 0.5], ["O", "4e", 0, 0, 0.2597], ["O", "8h", 0.2147, 0.3015, 0]], "relaxed_in": "r²SCAN", "starting_structure": "a calculated one from the Open Quantum Materials Database"}, "ground_state": {"method": "r²SCAN", "program": "dft", "energy_above_hull_meV_per_atom": 0, "magnetic_order": "antiferromagnetic"}, "notes_on_the_results": {"notes": ["The Born charges, as means over directions and each element's atoms, are 2.54 for Sr, 3.58 for Zn, 6.56 for Ir and −2.54 for O. A line's dipole needn't follow from the mean Born charges, since their principal values run from −4.16 to −1.67 for O.", "The remaining notes are on the crystal's structure and ground state.", "Without a U, the gap in r²SCAN of a compound with moments on an open d shell can be several times too narrow."]}, "run_times": {"this_property": ["r²SCAN finite-difference Γ-point phonons with their ground state (20 atoms, 96 k-points, spin-polarised): 2.8 min on 16 vCPUs (AMD EPYC).", "r²SCAN single point with Berry-phase polarisation, 14 runs (20 atoms, 245 k-points, spin-polarised): 11 to 55 s each on 16 vCPUs (AMD EPYC), summing to 7.2 min.", "HSE06 single point (20 atoms, 36 k-points, spin-polarised): 18 s on 16 vCPUs (AMD EPYC).", "HSE06 DFPT permittivity and Born charges with their ground state (20 atoms, 36 k-points, further k-points of its own for the field's response, spin-polarised): 7.8 min on 32 vCPUs (AMD EPYC).", "Together these used 6.9 vCPU-hours."]}}